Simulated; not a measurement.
{"formula": "AuSeO3", "space_group": "P-1", "property": "effective masses", "method": {"name": "r²SCAN+rVV10 without spin–orbit coupling or phonons, as the bare bands' conductivity masses, averaged over each edge's carriers at 300 K", "program": "The DFT code and BoltzTraP2 26.3.1"}, "notes": ["A carrier's mass is the harmonic mean over directions.", "The distance to the next band is the least at one k-point, among the states within 0.1 eV of the edge.", "Spin–orbit coupling on its heavy atoms can change the masses markedly.", "Coordinates of k are in the reciprocal axes of the conventional cell."], "caution": "Some of these results are doubtful; see the notes after them.", "structure": {"cell": {"a": 4.79, "b": 5.74, "c": 6.713, "alpha": 106.17, "beta": 94.4, "gamma": 111.46}, "sites": [["Au", "1a", 0, 0, 0], ["Au", "1e", 0.5, 0.5, 0], ["Se", "2i", 0.1206, 0.7297, 0.3563], ["O", "2i", 0.1236, 0.9951, 0.2928], ["O", "2i", 0.168, 0.5441, 0.8304], ["O", "2i", 0.4398, 0.6863, 0.2819]], "relaxed_in": "r²SCAN+rVV10", "starting_structure": "a calculated one from the Alexandria database"}, "values": {"electron_mass_mₑ": 2.3, "electron_masses_by_direction_mₑ": {"at 18° from a": 1.2, "at 9° from [11−1]": 3.0, "at 6° from [111]": 8.1}, "electron_mass_within_layers_mₑ": 1.8, "electron_density_of_states_mass_mₑ": 4.3, "effective_density_of_conduction_states_at_300_K_per_cm3": 2.3e+20, "conduction_bottom_at": "near k = (0.04, −0.42, 0.13)", "distance_to_the_next_conduction_band_eV": 2.47, "hole_mass_mₑ": 0.89, "hole_masses_by_direction_mₑ": {"at 5° from [110]": 0.39, "at 16° from [1−10]": 1.4, "at 4° from the normal to the ab plane": 17}, "hole_mass_within_layers_mₑ": 0.61, "hole_density_of_states_mass_mₑ": 2.1, "effective_density_of_valence_states_at_300_K_per_cm3": 7.6e+19, "valence_top_at": "zone-boundary point k = (0.5, −0.5, 0)", "distance_to_the_next_valence_band_eV": 0.89}, "ground_state": {"method": "r²SCAN+rVV10", "program": "dft", "energy_above_hull_meV_per_atom": 68, "magnetic_order": "none"}, "notes_on_the_results": {"notes": ["The gap of these bands, 0.50 eV, is well under HSE06's with spin–orbit coupling, 1.30, so their edges may be other states than the real ones, or have other shapes.", "The remaining notes are on the crystal's structure and ground state.", "Another structure of this formula, one from Alexandria in space group P-1 too but with its atoms arranged differently, lies 35 meV per atom below the crystal.", "In r²SCAN+rVV10, a gap as narrow as this crystal's is often half the real one, or less."], "on_the_method": {"known_error": "These bands' gap is far from HSE06's, which our tests don't cover, and a light band's mass can then be off by a factor of two or more."}}, "run_times": {"this_property": ["r²SCAN+rVV10 single point with band energies, 6 runs (10 atoms, 144 k-points): from 7 s (bands at 2 k-points) to 16 s (bands at 320 k-points) on 16 vCPUs (AMD EPYC), summing to 72 s.", "BoltzTraP2, band interpolation and Boltzmann transport (10 atoms, 2 bands, 695 irreducible k-points): 12 s on 4 vCPUs (AMD EPYC).", "Together these used 20 vCPU-minutes."]}}